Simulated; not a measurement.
{"formula": "SrTa2O6", "space_group": "C2/m", "property": "surface energy and band edges", "of": {"face": "(1 0 -1)", "termination": "O, with O at 0.19 Å and Ta at 0.73 Å beneath it as cut"}, "method": {"name": "r²SCAN on a slab, with HSE06 for the band edges that are marked so", "program": "dft", "known_error": "In our tests on ten faces, ionisation energies were on average 0.4 eV off in HSE06 and 0.8 in r²SCAN, and up to 1.1 and 1.7 too low (MgO), and seven faces' affinities 0.3 and 0.4 eV off on average, and up to 0.9 and 1.2; the surface energy is untested."}, "notes": ["The band edges are the crystal's own, and leave out the face's states in the gap.", "The cut breaks 5.4 Sr–O (2.51 Å) and 5.4 Ta–O (2.20 Å) bonds per nm², for the two new faces together.", "The slab is bare and stoichiometric. A learned potential (PET-OMat) chose its cut and starting positions, from which r²SCAN relaxed it, with its middle held. A reconstruction may have been missed.", "The values leave out spin–orbit coupling.", "The remaining notes are on the crystal's structure and ground state.", "In a wide-gap oxide of Ti, V, Nb, Ta, Mo or W, the gap in r²SCAN is typically 0 to 15% below the measured edge of absorption, by our tests."], "values": {"surface_energy_J_per_m2": 0.67, "ionisation_energy_eV": 7.35, "electron_affinity_eV": 2.66, "ionisation_energy_hse06_eV": 8.11, "electron_affinity_hse06_eV": 2.31, "gap_at_face_eV": 3.92, "filled_surface_states_above_valence_top_eV": 0.78, "tensile_surface_stress_averaged_over_directions_N_per_m": 1.8, "outer_atoms_move_out_from_slab_middle_A": {"O": -0.02}}, "structure": {"cell": {"a": 9.982, "b": 3.864, "c": 7.558, "beta": 114.86}, "sites": [["Sr", "2a", 0, 0, 0], ["Ta", "4i", 0.1762, 0, 0.6171], ["O", "4i", 0.0129, 0, 0.6752], ["O", "4i", 0.3005, 0, 0.4363], ["O", "4i", 0.3258, 0, 0.8604]], "relaxed_in": "r²SCAN", "starting_structure": "a calculated one from the Alexandria database", "slab": {"atoms": 45, "thickness_A": 17.7, "surface_cell": {"a": 3.86, "b": 9.66, "gamma": 90.0}}}, "ground_state": {"method": "r²SCAN", "program": "dft", "energy_above_hull_meV_per_atom": 54, "magnetic_order": "none"}, "notes_on_the_results": {"notes": ["The remaining notes are on the crystal's structure and ground state.", "The crystal lies 54 meV per atom above another structure of this formula, a measured one (COD 1534928) in space group Pnma."]}, "run_times": {"this_property": ["The learned potential PET-OMat, first guess at the structure, which DFT may not use (9 atoms): 9 s on 4 vCPUs (Intel Xeon).", "The learned potential PET-OMat, screening and relaxations of candidate slabs, 3 runs (at most 128 atoms): from 55 s (1 face) to 7.5 min (13 faces) on 16 vCPUs (AMD EPYC), summing to 9.8 min.", "r²SCAN relaxation in a fixed cell, 6 runs (cell with vacuum): from 11 s (27 atoms, 10 k-points, 5 steps) to 34 s (81 atoms, 6 k-points, 9 steps) on 16 vCPUs (AMD EPYC), summing to 2.2 min.", "r²SCAN single point, 7 runs: from 8 s (9 atoms, 84 k-points) to 31 s (54 atoms, 4 k-points, cell with vacuum) on 4 vCPUs (AMD EPYC), summing to 1.9 min.", "r²SCAN single point, 5 runs (cell with vacuum): from 8 s (27 atoms, 12 k-points) to 20 s (81 atoms, 9 k-points) on 16 vCPUs (AMD EPYC), summing to 80 s.", "r²SCAN single point with band energies, 3 runs (cell with vacuum): from 24 s (45 atoms, 18 k-points, bands at 21 k-points) to 51 s (81 atoms, 9 k-points, bands at 17 k-points) on 16 vCPUs (AMD EPYC), summing to 1.9 min.", "r²SCAN single point with band energies, 2 runs (9 atoms, bands at 1 k-point): 6 s (36 k-points) and 6 s (81 k-points) on 4 vCPUs (AMD EPYC).", "HSE06 single point with band energies (9 atoms, 36 k-points, bands at 4 k-points): 9 s on 16 vCPUs (AMD EPYC).", "HSE06 single point, 3 runs (cell with vacuum): from 37 s (27 atoms, 6 k-points) to 73 s (54 atoms, 4 k-points) on 16 vCPUs (AMD EPYC), summing to 2.5 min.", "Together these used 4.9 vCPU-hours.", "These runs were for 3 cuts of its faces together."]}}